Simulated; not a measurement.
{"formula": "Ca2CrZrO6", "space_group": "P2_1/c", "property": "dielectric response", "method": {"name": "r²SCAN+U (U = 1 eV on Cr) finite displacements for the vibrations and the Born charges, by forces and Berry phases, and HSE06 perturbation theory for the electronic permittivity, at 0 K, in its magnetic order", "program": "dft", "known_error": "In our tests of this method on magnetic insulators in which HSE06 gave a value, most of them with a U, the electronic permittivity was typically 5% from the measured one (12 crystals, whose mean errors reached 10%), and the static one typically 7% (15, many measured at room temperature, whose mean errors reached 21%)."}, "notes": ["Perturbation theory here doesn't take r²SCAN with spin, so the electronic permittivity is HSE06's, on the same structure.", "The indices and the reflectance, at normal incidence, hold well below the gap and above the vibrations, and the polarisability is by Clausius and Mossotti's relation. A single permittivity is a mean over directions, and the single index and the reflectance follow from the mean electronic permittivity. The principal indices are listed lowest first, and the birefringence is their spread.", "Tensors have x along a and y in the plane of a and b, and a Born tensor is that of the atom at its site's listed position, with a row for each direction of the field. An element's sites are numbered in the structure's order.", "The listed frequencies are harmonic, at Γ and transverse, with each degenerate set given once. Stability away from Γ wasn't calculated.", "The remaining notes are on the crystal's structure and ground state.", "r²SCAN+U can choose the wrong magnetic order, or give one to a crystal that really has none."], "caution": "Some of these results are doubtful; see the notes after them.", "structure": {"cell": {"a": 5.437, "b": 5.587, "c": 9.401, "beta": 124.96}, "sites": [["Ca", "4e", 0.2365, 0.0479, 0.7489], ["Cr", "2a", 0, 0, 0], ["Zr", "2d", 0.5, 0, 0.5], ["O", "4e", 0.1503, 0.2136, 0.451], ["O", "4e", 0.2357, 0.6966, 0.4553], ["O", "4e", 0.3252, 0.0259, 0.2371]], "relaxed_in": "r²SCAN+U (U = 1 eV on Cr)", "starting_structure": "a calculated one from the Alexandria database"}, "values": {"static_permittivity": 37.2, "electronic_permittivity": 4.95, "ionic_permittivity": 32.2, "refractive_index": 2.22, "principal_refractive_indices": [2.193, 2.217, 2.264], "birefringence": 0.071, "reflectance_below_the_gap": 0.144, "electronic_polarisability_Å3_per_formula_unit": 15.9, "static_permittivity_tensor": [[34.9, 0, 4.5], [0, 33.7, 0], [4.5, 0, 43.0]], "electronic_permittivity_tensor": [[4.92, 0, 0.02], [0, 4.81, 0], [0.02, 0, 5.12]], "born_charges_e": [{"site": "Ca", "mean": 2.41, "tensor": [[2.5, 0.38, -0.03], [-0.06, 2.35, -0.03], [0.06, -0.17, 2.37]]}, {"site": "Cr", "mean": 5.64, "tensor": [[5.61, -0.65, -0.33], [-1.2, 5.12, 0.6], [0.66, 0.26, 6.18]]}, {"site": "Zr", "mean": 6.44, "tensor": [[6.23, 1.12, 0.99], [0, 6.42, 0.08], [-0.58, -0.64, 6.69]]}, {"site": "O1", "mean": -2.64, "tensor": [[-3.01, 1.15, -0.05], [1.36, -3.1, -0.11], [0.07, -0.11, -1.82]]}, {"site": "O2", "mean": -2.9, "tensor": [[-3.45, -1.72, 0], [-1.71, -3.34, -0.01], [0.03, 0.08, -1.91]]}, {"site": "O3", "mean": -2.91, "tensor": [[-1.97, 0.02, -0.25], [0.18, -1.68, -0.21], [-0.21, 0.01, -5.08]]}], "infrared_active_frequencies_cm-1": [110, 118, 139, 154, 156, 174, 174, 210, 217, 229, 235, 250, 254, 267, 289, 301, 313, 326, 328, 354, 387, 388, 394, 400, 452, 454, 480, 490, 509, 520, 526, 532, 542], "permittivity_that_each_adds": [1.18, 2.97, 0.95, 0.0, 1.34, 1.38, 3.41, 1.41, 0.06, 2.44, 5.7, 4.48, 0.92, 0.31, 0.05, 0.22, 0.03, 0.18, 0.09, 0.85, 0.16, 0.63, 0.83, 0.84, 0.02, 0.01, 0.01, 0.01, 0.2, 0.27, 0.69, 0.1, 0.51], "other_optical_frequencies_cm-1": [154, 173, 187, 192, 194, 209, 223, 231, 252, 281, 316, 333, 359, 366, 438, 452, 459, 473, 525, 567, 591, 707, 746, 784], "highest_polar_longitudinal_frequency_cm-1": 784}, "ground_state": {"method": "r²SCAN+U", "program": "dft", "energy_above_hull_meV_per_atom": 43, "magnetic_order": "ferromagnetic"}, "notes_on_the_results": {"notes": ["Of the 32.2 that the ions add to the mean permittivity, 5.70 comes from the vibration at 235 cm⁻¹ (kinetic energy 42% O, 33% Zr and 19% Cr), 4.48 from that at 250 cm⁻¹ (54% O, 28% Zr and 11% Cr) and 3.41 from that at 174 cm⁻¹ (58% Ca, 28% O and 10% Zr). The lowest vibration that adds 0.1 or more is at 110 cm⁻¹ (44% Zr, 21% O, 19% Ca and 16% Cr), and adds 1.18. The polar vibrations' mean frequency, weighted by what each adds and taken over inverse squares, is 191 cm⁻¹.", "The lowest optical vibration's kinetic energy is 44% Zr, 21% O, 19% Ca and 16% Cr, and the highest one's 100% O.", "Where the gap without exact exchange is narrow or closed, as it is here, HSE06's electronic permittivity can be far off.", "The structure's symmetry forbids piezoelectricity.", "For comparison, the crystal was relaxed again and calculated wholly in PBEsol, with a U of 2.8 eV on Cr. Its volume there is 1.2% smaller. Its gap on the k-mesh is then 0.63 eV. That gives a mean electronic permittivity of 7.27 and a static one of 37.3, with the lowest vibration at 107 cm⁻¹. That relaxation, and any run in PBEsol with phonons or Berry phases, count in this record's times, but not in its values.", "The remaining notes are on the crystal's structure and ground state.", "In our tests on oxides of tetravalent or pentavalent Cr, so narrow a gap in r²SCAN with a U was typically a quarter of HSE06's. So it may be several times too narrow, though the only one that we could set against measurement was too wide."]}, "run_times": {"this_property": ["r²SCAN+U finite-difference Γ-point phonons with their ground state (20 atoms, 96 k-points, spin-polarised): 13 min on 16 vCPUs (Intel Xeon).", "r²SCAN+U single point with Berry-phase polarisation, 31 runs (20 atoms, 245 k-points, spin-polarised): 33 s to 3.9 min each on 16 vCPUs, summing to 50 min.", "HSE06 single point (20 atoms, 36 k-points, spin-polarised): 7.7 min on 16 vCPUs (Intel Xeon).", "HSE06 DFPT permittivity and Born charges with their ground state (20 atoms, 36 k-points, further k-points of its own for the field's response, spin-polarised): 13 min on 32 vCPUs (Intel Xeon).", "PBEsol+U single point, 4 runs (20 atoms, spin-polarised): from 12 s (24 k-points, light settings) to 24 s (36 k-points) on 4 vCPUs (Intel Xeon), summing to 66 s.", "PBEsol+U single point, 2 runs (20 atoms, spin-polarised): 19 s (180 k-points) and 34 s (192 k-points) on 16 vCPUs (Intel Xeon).", "PBEsol+U search for the lowest filling of the orbitals, 2 runs (20 atoms, 12 k-points, spin-polarised, light settings): 14 s to 2.3 min each on 4 vCPUs (Intel Xeon).", "PBEsol+U relaxation (20 atoms, 90 k-points, spin-polarised, 5 steps): 16 s on 16 vCPUs (Intel Xeon).", "PBEsol+U single point with band energies, 2 runs (20 atoms, 180 k-points, spin-polarised): 35 s (bands at 54 k-points) and 61 s (bands at 166 k-points) on 16 vCPUs (Intel Xeon).", "PBEsol+U DFPT Γ-point phonons, permittivity and Born charges with their ground state (20 atoms, 180 k-points, further k-points of its own for the field's response, spin-polarised): 9.3 min on 16 vCPUs (Intel Xeon).", "Together these used 30 vCPU-hours."]}}